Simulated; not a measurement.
{"conductor": "Mo (bcc)", "boundary": "Σ3 (110) twist boundary", "disorientation_deg": 60.0, "guest": "O", "series": ["The resistance that guests add to the Σ3 (110) twist boundary of Mo (bcc)", "The resistance that O adds to conductors' grain boundaries"], "method": "Landauer transmission at zero bias between two semi-infinite perfect crystals, from plane-wave PAW DFT in our DFT code, in r²SCAN, PBEsol and LAK (the meta-GGA of Lebeda, Aschebrock and Kümmel), all on one structure. The junction's potential comes from a slab of 70 atoms, with about 15 Å or more of each crystal, k-points that span 38 Å or more, a Gaussian smearing of 0.1 eV and no search for lower electronic states. Each crystal's potential comes from a bulk run of its own. The plane waves fade out smoothly around 540 eV in r²SCAN, 510 eV in PBEsol and 570 eV in LAK. The conductance per area, G, is averaged over the electrons' energies at 300 K, with the atoms at rest, and is summed over 1,538 inequivalent k-points in r²SCAN, which the program refined. With G₁ and G₂ the perfect crystals' ballistic conductances, the specific resistance is 1/G − (1/G₁ + 1/G₂)/2, a formula that takes the arriving electrons' directions to be randomised. 1 fΩ m² is 10⁻¹⁵ Ω m². Those sizes and methods are of the cell with 4.75 guests per nm². The clean boundary has the same cutoffs, in its own repeat.", "structure_found_by": "The clean boundary is flat, ordered and at 0 K. 2,604 trials on interatomic potentials, ranked by the learned potential PET-MAD, proposed its forms. r²SCAN relaxed the best in a periodic bicrystal, whose boundaries are about 15 Å apart, and this is the lowest that ended soundly, or the simplest that ties with it. It was then set between two perfect crystals at r²SCAN's lattice, which were held at the offset of that bicrystal's grains, and r²SCAN relaxed the 20 Å between them again, in a slab with about 7 Å or more of each. At 1.19 guests per nm², a learned potential proposed the guest's sites, r²SCAN relaxed 22 of them, and the lowest sound one was taken. Each denser cell starts from that site in a smaller repeat, with no new search, so it needn't be the lowest form at its coverage, and whether it would form wasn't calculated. Every cell was relaxed as a bicrystal with guests at one of its two boundaries, whose grains could part and slide, and then between perfect crystals as the clean one was. The guests are an ordered array, and not a random one. The dilute guest had no moment over 0.1 μB, so no cell has spin.", "tests": "On 15 ordered grain boundaries in 11 conductors, 25 Å of each crystal in the slab changed the resistance by at most 0.5%. Relaxing a region about 10 Å thicker around each of those boundaries changed its resistance by at most 2%. As a second code, SIESTA with TBtrans repeated 200 of our smaller ordered boundaries in PBEsol, on the same structures and by the same formula. Of those, 95 had a guest, and 183 were drawn at random. It gave no result on 2 more. Our DFT code's whole resistance differed from SIESTA's by a median 1.3%, and by at most 20%. In seven null tests, in which the guest was the host's own atom in a shaken supercell, the resistance came within 1.5% of the clean boundary's, and our margin for a real change is twice that. Without the refined run, what the guests add in the main method moved by a median 0.2% of the clean boundary's resistance, and by at most 3%, in 51 cells of 19 cases. A null test at copper's coherent twin was then 3.6% off, so without that run the margin is 7% at a boundary that reflects under a tenth.", "lab_check": "We found no usable measurement of what a known amount of an impurity adds to a boundary's resistance. On elemental metals' clean boundaries this method missed its lab check, as in earlier studies, since real polycrystals resisted up to several times as much.", "the_dilute_site": {"about": "In r²SCAN, PBEsol and RPBE, on r²SCAN's structures, scaled to each method's lattice, at a fixed length and at 0 K. A negative energy favours the boundary over the guest's lowest site in the bulk. In 20 tests, twice the area moved such an energy by about 0.04 eV on average (3 to 6% of the mean size), and by 0.2 eV at most. The lab check above isn't of these energies.", "sort": "an added atom", "distance_from_the_boundary's_plane_A": 0.02, "segregation_energy_eV": {"r²SCAN": -1.5, "PBEsol": -1.41, "RPBE": -1.27}}, "by_coverage": [{"guests_per_nm2": 1.19, "guests'_spacing_along_their_rows_and_between_those_A": [9.5, 8.9], "doubts": ["Some of these results are doubtful; see the notes after them."], "results": {"r²SCAN": {"specific_resistance_fOhm_m2": 0.854, "conductance_per_fOhm_m2": 0.5819, "perfect_crystal's_ballistic_conductance_per_fOhm_m2": 1.16, "percent_of_channels_reflected": 49.7, "percent_that_must_reflect_for_want_of_a_channel_at_the_same_wavevector_of_this_cell": 7.0, "program's_estimate_of_the_k_sum's_error_in_the_conductance_percent": 0.7}, "PBEsol": {"specific_resistance_fOhm_m2": 0.821, "conductance_per_fOhm_m2": 0.6038, "perfect_crystal's_ballistic_conductance_per_fOhm_m2": 1.2, "percent_of_channels_reflected": 49.5, "percent_that_must_reflect_for_want_of_a_channel_at_the_same_wavevector_of_this_cell": 6.0, "program's_estimate_of_the_k_sum's_error_in_the_conductance_percent": 0.7}, "LAK": {"specific_resistance_fOhm_m2": 0.897, "conductance_per_fOhm_m2": 0.5566, "perfect_crystal's_ballistic_conductance_per_fOhm_m2": 1.11, "percent_of_channels_reflected": 49.9, "percent_that_must_reflect_for_want_of_a_channel_at_the_same_wavevector_of_this_cell": 7.0, "program's_estimate_of_the_k_sum's_error_in_the_conductance_percent": 0.7}}, "clean_boundary's_specific_resistance_fOhm_m2": {"r²SCAN": 0.76, "PBEsol": 0.741, "LAK": 0.792}, "added_resistance_fOhm_m2": {"r²SCAN": 0.094, "PBEsol": 0.079, "LAK": 0.106}, "added_as_percent_of_the_clean": {"r²SCAN": 12, "PBEsol": 11, "LAK": 13}, "agreement": "All 3 methods with a value have it raise the resistance, by 11% to 13%.", "in_r²SCAN": {"guest's_neighbours_within_1.25_times_its_shortest_bonds_A": {"Mo": [2.03, 2.03, 2.11, 2.12, 2.24, 2.26]}, "widening_over_the_clean_boundary_A": 0.05, "grains'_slide_from_the_start_A": 0.03, "largest_change_in_a_distance_under_3.5_A_from_the_start_A": 0.03, "guest's_Bader_charge_e": -1.29}, "notes_on_the_results": {"doubts": ["In r²SCAN and PBEsol and LAK this cell or the clean one lacks the second, refined self-consistent run, so their difference is less sure."]}}, {"guests_per_nm2": 2.37, "guests'_spacing_along_their_rows_and_between_those_A": [5.5, 7.7], "doubts": ["Some of these results are doubtful; see the notes after them."], "results": {"r²SCAN": {"specific_resistance_fOhm_m2": 0.95, "conductance_per_fOhm_m2": 0.551, "perfect_crystal's_ballistic_conductance_per_fOhm_m2": 1.16, "percent_of_channels_reflected": 52.4, "percent_that_must_reflect_for_want_of_a_channel_at_the_same_wavevector_of_this_cell": 8.0, "program's_estimate_of_the_k_sum's_error_in_the_conductance_percent": 0.7}, "PBEsol": {"specific_resistance_fOhm_m2": 0.905, "conductance_per_fOhm_m2": 0.5745, "perfect_crystal's_ballistic_conductance_per_fOhm_m2": 1.2, "percent_of_channels_reflected": 52.0, "percent_that_must_reflect_for_want_of_a_channel_at_the_same_wavevector_of_this_cell": 8.0, "program's_estimate_of_the_k_sum's_error_in_the_conductance_percent": 0.7}, "LAK": {"specific_resistance_fOhm_m2": 1.01, "conductance_per_fOhm_m2": 0.5235, "perfect_crystal's_ballistic_conductance_per_fOhm_m2": 1.11, "percent_of_channels_reflected": 52.9, "percent_that_must_reflect_for_want_of_a_channel_at_the_same_wavevector_of_this_cell": 9.0, "program's_estimate_of_the_k_sum's_error_in_the_conductance_percent": 0.8}}, "clean_boundary's_specific_resistance_fOhm_m2": {"r²SCAN": 0.76, "PBEsol": 0.741, "LAK": 0.792}, "added_resistance_fOhm_m2": {"r²SCAN": 0.19, "PBEsol": 0.164, "LAK": 0.219}, "added_as_percent_of_the_clean": {"r²SCAN": 25, "PBEsol": 22, "LAK": 28}, "agreement": "All 3 methods with a value have it raise the resistance, by 22% to 28%.", "in_r²SCAN": {"guest's_neighbours_within_1.25_times_its_shortest_bonds_A": {"Mo": [2.03, 2.03, 2.13, 2.13, 2.23, 2.24]}, "widening_over_the_clean_boundary_A": 0.12, "grains'_slide_from_the_start_A": 0.15, "largest_change_in_a_distance_under_3.5_A_from_the_start_A": 0.11, "guest's_Bader_charge_e": -1.29}, "notes_on_the_results": {"doubts": ["In r²SCAN and PBEsol and LAK this cell or the clean one lacks the second, refined self-consistent run, so their difference is less sure."]}}, {"guests_per_nm2": 4.75, "guests'_spacing_along_their_rows_and_between_those_A": [2.7, 7.7], "doubts": ["Some of these results are doubtful; see the notes after them."], "results": {"r²SCAN": {"specific_resistance_fOhm_m2": 1.18, "conductance_per_fOhm_m2": 0.4893, "perfect_crystal's_ballistic_conductance_per_fOhm_m2": 1.16, "percent_of_channels_reflected": 57.7, "percent_that_must_reflect_for_want_of_a_channel_at_the_same_wavevector_of_this_cell": 11.0, "program's_estimate_of_the_k_sum's_error_in_the_conductance_percent": 0.7}, "PBEsol": {"specific_resistance_fOhm_m2": 1.11, "conductance_per_fOhm_m2": 0.5152, "perfect_crystal's_ballistic_conductance_per_fOhm_m2": 1.2, "percent_of_channels_reflected": 57.0, "percent_that_must_reflect_for_want_of_a_channel_at_the_same_wavevector_of_this_cell": 11.0, "program's_estimate_of_the_k_sum's_error_in_the_conductance_percent": 0.6}, "LAK": {"specific_resistance_fOhm_m2": 1.27, "conductance_per_fOhm_m2": 0.4616, "perfect_crystal's_ballistic_conductance_per_fOhm_m2": 1.11, "percent_of_channels_reflected": 58.5, "percent_that_must_reflect_for_want_of_a_channel_at_the_same_wavevector_of_this_cell": 11.0, "program's_estimate_of_the_k_sum's_error_in_the_conductance_percent": 0.7}}, "clean_boundary's_specific_resistance_fOhm_m2": {"r²SCAN": 0.76, "PBEsol": 0.741, "LAK": 0.792}, "added_resistance_fOhm_m2": {"r²SCAN": 0.42, "PBEsol": 0.365, "LAK": 0.475}, "added_as_percent_of_the_clean": {"r²SCAN": 55, "PBEsol": 49, "LAK": 60}, "agreement": "All 3 methods with a value have it raise the resistance, by 49% to 60%.", "in_r²SCAN": {"guest's_neighbours_within_1.25_times_its_shortest_bonds_A": {"Mo": [2.06, 2.06, 2.21, 2.21, 2.24, 2.25]}, "widening_over_the_clean_boundary_A": 0.25, "grains'_slide_from_the_start_A": 0.3, "largest_change_in_a_distance_under_3.5_A_from_the_start_A": 0.22, "guest's_Bader_charge_e": -1.28}, "notes_on_the_results": {"doubts": ["In r²SCAN and PBEsol and LAK this cell or the clean one lacks the second, refined self-consistent run, so their difference is less sure."]}}], "the_boundary": {"about": "In r²SCAN, for the clean boundary in the periodic bicrystal. A bond joins atoms within 3.8 Å. An atom is disturbed if its neighbours lie, as a root mean square, over a tenth of the shortest bond from their places in either grain.", "lattice_constants_A": [3.151, 3.151, 3.151], "energy_J_m2": 0.673, "excess_volume_A3_per_A2": 0.07, "repeat's_area_A2": 21.1, "the_boundary's_plane_is": "no mirror or glide plane", "disturbed_atoms_per_nm2": 28.5, "net_bonds_missing_per_nm2": 0.0, "shortest_distances_A": {"bicrystal": {"Mo–Mo": 2.7}, "bulk": {"Mo–Mo": 2.73}}}, "structure_at_4.75_guests_per_nm2": {"guest's_place_among_the_atoms_between_counted_from_0": 15, "repeat_in_the_plane_A": [[7.7178, 0.0, 0.0], [0.0, 2.7287, 0.0]], "lower_crystal": {"fills_the_heights_below_A": 3.387, "vectors_A": [[0.0, -2.7287, 0.0], [2.5726, 0.9096, 0.0], [-1.2863, 0.9096, 2.2279]], "atoms_A": [["Mo", 5.143, 0.493, 6.729]]}, "atoms_between_A": [["Mo", 6.43, 2.308, 4.504], ["Mo", 1.284, 0.491, 4.503], ["Mo", 3.856, 1.402, 4.503], ["Mo", -0.004, 1.401, 6.728], ["Mo", 2.572, 2.309, 6.728], ["Mo", 5.139, 0.485, 6.733], ["Mo", 6.418, 2.305, 8.946], ["Mo", 1.286, 0.49, 8.95], ["Mo", 3.863, 1.401, 8.971], ["Mo", 7.706, 1.392, 11.147], ["Mo", 2.587, 2.319, 11.19], ["Mo", 5.146, 0.511, 11.221], ["Mo", 1.242, 0.46, 13.278], ["Mo", 6.476, 2.329, 13.446], ["Mo", 3.982, 1.469, 13.528], ["O", 2.077, 1.703, 14.688], ["Mo", 0.166, 1.459, 15.847], ["Mo", 5.392, 2.316, 15.929], ["Mo", 2.911, 0.457, 16.099], ["Mo", 6.722, 0.5, 18.155], ["Mo", 1.564, 2.309, 18.185], ["Mo", 4.163, 1.383, 18.229], ["Mo", 0.289, 1.389, 20.404], ["Mo", 2.865, 0.479, 20.425], ["Mo", 5.451, 2.294, 20.429], ["Mo", 4.154, 1.388, 22.65], ["Mo", 6.729, 0.472, 22.644], ["Mo", 1.579, 2.296, 22.65]], "upper_crystal": {"fills_the_heights_above_A": 23.763, "vectors_A": [[2.5726, -0.9096, 0.0], [0.0, 2.7287, 0.0], [-1.2863, -0.9096, 2.2279]], "atoms_A": [["Mo", 5.44, -0.433, 20.421]]}}, "run_times": ["r²SCAN relaxation between two leads, in our DFT code, 2 runs (45 to 46 atoms): 91 to 265 s each on 16 vCPUs (AMD EPYC, Intel Xeon Platinum 8488C).", "r²SCAN relaxation of a bicrystal and its third vector, in our DFT code, 4 runs (78 to 157 atoms): 123 to 537 s each on 32 vCPUs (AMD EPYC 9755, Intel Xeon).", "r²SCAN relaxation between two leads, in our DFT code, 2 runs (91 to 181 atoms): 180 to 1,676 s each on 32 vCPUs (AMD EPYC, Intel Xeon).", "r²SCAN transmission in our DFT code, 2 runs (139 to 277 atoms): 217 to 657 s each on one H100.", "PBEsol transmission in our DFT code, 2 runs (139 to 277 atoms): 197 to 585 s each on one H100.", "LAK transmission in our DFT code, 2 runs (139 to 277 atoms): 244 to 822 s each on one H100.", "r²SCAN transmission in our DFT code, 2 runs (69 to 70 atoms): 1,323 to 2,618 s each on 16 vCPUs (AMD EPYC 9R45, Intel Xeon).", "PBEsol transmission in our DFT code, 2 runs (69 to 70 atoms): 1,153 to 2,335 s each on 16 vCPUs (AMD EPYC, Intel Xeon 6975P-C).", "LAK transmission in our DFT code, 2 runs (69 to 70 atoms): 3,002 to 3,972 s each on 16 vCPUs (AMD EPYC 9755, Intel Xeon 6975P-C).", "r²SCAN relaxation of a bicrystal and its third vector, in our DFT code, 2 runs (39 to 40 atoms): 64 to 208 s each on 16 vCPUs (AMD EPYC, Intel Xeon)."]}